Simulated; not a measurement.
{"film": "amorphous In–Ga–Zn oxide (In:Ga:Zn = 3:2:1)", "defect": "one added H", "method": "Plane-wave PAW DFT in VASP 6.6.1, with the potentials In_d, Ga_d_GW, Zn, O and H, at 450 eV, in a periodic amorphous cell of about 72 metal atoms, made self-consistent at the one k-point (¼, ¼, ¼). Each run begins with a rough one in PBEsol, which in a charged cell gives a BRMIX warning, as it starts from neutral atoms. Every run is a single point at a structure that r²SCAN relaxed in our DFT code, in a cell that a learned potential had quenched. A defect's structure is a minimum from a search about one site. It needn't be the lowest there, nor its charge the stable one. The cell has one defect for about 100 O, and a uniform background cancels any charge. Its O are matched to the perfect film's by the least movement, which also names any vacant site, and a distance from the defect is from the nearest of that site and its H. r²SCAN and LAK are meta-GGAs, and HSE06 is a screened hybrid. A quadrupole coupling, as NMR sees it, is C_Q = eQV_zz/h, where V_zz is the largest principal value in size of the electric field gradient at the nucleus, with the atoms at rest and no spin. η is that tensor's asymmetry, from 0 to 1, and near 1 the sign of C_Q means little. Q is 2.85783 for ²H, −25.58 for ¹⁷O, 772 for ¹¹⁵In, 107 for ⁷¹Ga and 122 for ⁶⁷Zn, in mb (Pyykkö, Mol. Phys. 116, 1328, 2018), the last good to 8%. The cores are frozen, so their polarisation is left out. The atoms described are any H, any hydroxyl's O, the nearest metal to any H on metal and, where electrons are trapped, the nearby metal or pair of metals whose spheres gain most s electrons in r²SCAN. Beside an H, those must also match the metals that hold the electrons in our DFT code. If that leaves no O or no metal, the most changed one is added, which is that within 4 Å whose 1s level the defect moves most, up or down. In, Ga and Zn count as bonded to O within 2.65, 2.35 and 2.5 Å, and to H within 2.45, 2.2 and 2.25, and H to O within 1.3.", "film's_making": "The film is modelled by 8 cubic, periodic and stoichiometric cells of 174 atoms, with no surface and no hydrogen of their own. A learned potential cooled each from a melt, at 10 K/ps from 1,900 to 700 K, at no pressure. r²SCAN relaxed the cells to zero pressure, though a cube keeps a shear stress of about 1 GPa, and aged them: it put a vacancy (neutral, and +2) or a proton at each O, or a hydride beside each metal atom, relaxed, undid that and relaxed again, and kept any form that was over 0.04 eV lower with no O–O or metal–metal bond. A wider search can still find lower ones. A sputtered or ALD film isn't made so, and its structure may differ.", "known_errors": "Against PySCF's r²SCAN with all electrons in 11 small molecules, the gradients at In, Ga and Zn were on average 10 to 12% too small with the usual potentials, and 2 to 4% with semicore ones, which free the next s and p shells. With either they were about 4% too small at O, and 3% too large at H. In four cells of amorphous InGaZnO₄, semicore potentials raised In's by 10%, Ga's by 9% and Zn's by 4%. No value here is corrected for that. In five defects' cells with the usual potentials, a cutoff of 600 eV or four k-points moved an element's in r²SCAN by under 1% on average. No larger cell was tried, and no second code has repeated a film.", "lab_check": "Against seven measured couplings of Zn, Ga and O in crystalline oxides and hydroxides, r²SCAN's median miss was 20%, which misses our bar of 15%, LAK's 20% and HSE06's 18%. r²SCAN's were 20 to 26% too small at three Ga, 43% at the one Zn, and up to 17% too large at three O. With semicore potentials, which we tried afterwards, its median miss was 18%. We found none at In or H, or in a film.", "series": "Quadrupole couplings: added H atoms in amorphous In–Ga–Zn oxide (In:Ga:Zn = 3:2:1)", "cell": {"name": "cell 3, site 129", "atoms_with_no_defect": "In36 Ga24 Zn12 O102", "side_Å": 12.99, "film's_density_g/cm³": 6.15}, "charge": "+1", "hydrogen_is": "a hydroxyl", "atoms_within_4_Å_of_the_defect_or_described_below,_by_their_numbers_in_this_cell,_xyz_in_Å": "H 174: 0.00 0.00 0.00; O 91: -0.67 -0.54 0.49; O 133: 0.90 0.97 -0.99; Ga 52: -2.21 0.76 0.56; Zn 60: -0.22 -2.43 -0.05; O 173: -0.85 2.12 1.12; Zn 68: 2.38 -0.64 -0.76; In 20: 1.30 1.70 1.46; O 138: -1.97 1.18 -1.28; In 22: 0.25 -0.26 -2.65; O 129: 1.87 -2.03 0.49; Zn 70: -0.88 -0.69 2.60; O 153: 0.41 -2.14 -1.82; In 0: -0.40 2.67 -1.03; O 117: 0.97 0.13 2.85; O 128: 3.05 0.44 0.76; O 123: -2.79 -0.53 1.79; In 12: 2.75 -0.98 2.34; O 125: -1.89 -3.25 0.35; O 98: 2.77 -0.43 -2.62; O 85: -1.60 -0.44 -3.54", "nuclei": [{"nucleus": "²H of atom 174", "is": "a hydroxyl's H", "neighbours_(and_how_many_O_each_metal_has)": "nearest O at 0.992 and 1.65 Å; its O has Zn at 2.01 Å (4 O), Ga at 2.03 Å (5 O), Zn at 2.12 Å (4 O)", "C_Q_MHz": {"r²SCAN": 0.204, "LAK": 0.201, "HSE06": 0.205}, "η": {"r²SCAN": 0.06, "LAK": 0.06, "HSE06": 0.06}}, {"nucleus": "¹⁷O of atom 91", "is": "a hydroxyl's O", "neighbours_(and_how_many_O_each_metal_has)": "Zn at 2.01 Å (4 O), Ga at 2.03 Å (5 O), Zn at 2.12 Å (4 O); H at 0.992 Å", "from_the_defect_Å": 0.99, "in_the_perfect_film": "Ga at 1.96 Å (5 O), Zn at 1.97 Å (4 O), Zn at 2.04 Å (5 O), In at 2.32 Å (6 O)", "moved_from_there_Å": 0.43, "in_the_perfect_film_in_r²SCAN": {"C_Q_MHz": -1.49, "η": 0.81}, "C_Q_MHz": {"r²SCAN": -4.52, "LAK": -4.84, "HSE06": -4.57}, "η": {"r²SCAN": 0.78, "LAK": 0.66, "HSE06": 0.8}}, {"nucleus": "¹¹⁵In of atom 20", "is": "the most changed metal within 4 Å", "neighbours": "O at 2.08, 2.13, 2.22, 2.26, 2.27 and 2.58 Å; nearest metal In at 3.17 Å", "from_the_defect_Å": 2.59, "in_the_perfect_film": "O at 2.15, 2.15, 2.21, 2.24, 2.32 and 2.32 Å; nearest metal In at 3.04 Å", "moved_from_there_Å": 0.52, "in_the_perfect_film_in_r²SCAN": {"C_Q_MHz": 116, "η": 0.55}, "C_Q_MHz": {"r²SCAN": -230, "LAK": -228, "HSE06": -241}, "η": {"r²SCAN": 0.88, "LAK": 0.88, "HSE06": 0.87}}], "other_atoms_within_4_Å": {"columns": "the atom (and its neighbours), its distance from the defect in Å, C_Q in MHz in the perfect film in r²SCAN, the same here in r²SCAN, LAK and HSE06, and η here in r²SCAN", "rows": ["O 133 (In3Zn) 1.65 -3.23 4.60 4.34 4.82 0.66", "Ga 52 (5 O) 2.40 19.8 22.0 22.1 22.5 0.67", "Zn 60 (4 O) 2.44 24.6 -25.5 -25.7 -26.8 0.94", "O 173 (In3Ga) 2.55 3.22 3.46 3.32 3.58 0.93", "Zn 68 (4 O) 2.57 44.4 32.3 32.7 32.6 0.70", "O 138 (InGa2, was In2Ga2) 2.63 3.40 5.07 4.82 5.23 0.71", "In 22 (6 O) 2.67 292 256 254 268 0.33", "O 129 (InGaZn2) 2.80 -2.65 -2.08 -2.01 -2.15 0.28", "Zn 70 (4 O, was 5 O) 2.83 7.8 20.9 21.5 21.3 0.38", "O 153 (In2Zn, was In2Zn2) 2.84 2.96 4.87 4.44 5.12 0.22", "In 0 (6 O) 2.89 208 150 149 158 0.65", "O 117 (In3Zn) 3.01 -2.42 -1.92 -1.83 -2.00 0.18", "O 128 (In3Zn) 3.17 -2.91 -3.26 -3.06 -3.45 0.20", "O 123 (In2GaZn) 3.36 3.64 3.25 3.06 3.41 0.94", "In 12 (6 O) 3.74 -134 -170 -169 -180 0.68", "O 125 (InZn2) 3.78 6.31 6.46 6.09 6.64 0.47", "O 98 (InGaZn2, was GaZn2) 3.84 4.36 -3.89 -3.66 -4.04 0.87", "O 85 (InGa2) 3.91 4.15 4.51 4.15 4.74 0.37"]}, "run_times": ["r²SCAN ground state, with core levels and field gradients, in VASP, 2 runs (174 to 175 atoms): 504 to 928 s each on 16 vCPUs (AMD EPYC).", "LAK ground state, with core levels and field gradients, in VASP (175 atoms): 775 s on 16 vCPUs (Intel Xeon).", "HSE06 ground state, with core levels and field gradients, in VASP (175 atoms): 3,248 s on 16 vCPUs (AMD EPYC)."]}